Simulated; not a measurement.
{"formula": "Sc2N", "space_group": "P6_3mc", "property": "a calculation that gave no result", "of": {"calculation": "magnetocrystalline anisotropy", "settings": {"functional": "r2SCAN", "self-consistent": false}}, "method": {"name": "magnetocrystalline anisotropy, for the crystal as relaxed in r²SCAN", "program": "dft"}, "caution": "The crystal's structure or ground state is in some doubt; see the notes after the results.", "structure": {"cell": {"a": 3.221, "c": 10.721}, "sites": [["Sc", "2a", 0, 0, 0], ["Sc", "2b", "1/3", "2/3", 0.2276], ["N", "2b", "1/3", "2/3", 0.6111]], "relaxed_in": "r²SCAN", "starting_structure": "a calculated one from the Alexandria database"}, "ground_state": {"method": "r²SCAN", "program": "dft", "energy_above_hull_meV_per_atom": 51, "magnetic_order": "antiferromagnetic"}, "notes_on_the_results": {"notes": ["The anisotropy is not settled, since the spins' response to spin–orbit coupling could not be solved.", "The remaining notes are on the crystal's structure and ground state.", "DFT often gives a metal weak moments that the real one lacks, so this one's may not be real."]}, "run_times": {"this_calculation": ["r²SCAN single point with force-theorem magnetic anisotropy, stopped by an error (6 atoms, 576 k-points, spin-polarised): 37 s on 16 vCPUs (AMD EPYC)."]}}